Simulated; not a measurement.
{"material": "amorphous SiO₂/largely crystalline HfO₂ with an oxide layer of 75% Sr and 25% Eu", "family": "dipole layers between amorphous silica and largely crystalline hafnia", "design": {"dopant": "Eu", "codopant": "Sr", "share": 75}, "added_cations_1e14_per_cm2": {"Eu": 1.81, "Sr": 5.44}, "method": "Learned potentials made this structure. NEP89 quenched the two films, and PET-MAD relaxed them, and then, with every mass set to 25 u, melted the middle of the stack at 5000 K, held it at 3200 K for 4.5 ps, cooled it to 1400 K in 9 ps and then to 100 K, and relaxed it. r²SCAN in VASP at 420 eV (PAW, Γ point, dipole correction) then relaxed it for up to 12 steps, towards 0.12 eV/Å. Atoms tagged 0 stayed where the potentials put them, and those tagged 2 moved as one body. A threshold shift is the vacuum step of a blank, which is the same stack with a layer of HfO₂, less this stack's. The learned potential is poor for open 4f shells, so it melted Y in place of Eu, and only the DFT relaxation tells the two apart. There Eu is trivalent, with its 4f electrons held in the core, so their levels are left out of the gap. Our DFT code has no PAW file of Eu, Gd or Yb with 4f in the core, so VASP calculated these cells. The undoped ones are our DFT code's.", "check_against_measurements": "This method missed its check: for six elements, differences between mean shifts were 0.32 V off, where 0.25 was allowed and predicting no change gives 0.44. That supports a large change's direction, and not its size. The other quantities are unchecked. No measured shift was compared for Eu. Measured with Sr alone, in other stacks: the most negative of five caps of unknown dose (Kirsch et al., Applied Physics Letters, 2008), whose shifts were 0.25 to 0.6 V in size (Sivasubramani et al., VLSI Symposium 2007).", "limits": "There is no silicon channel, gate metal or fixed charge, and the layer was put at the interface by hand. The potentials have no explicit long-range electrostatics. PET-MAD's energies favour large dipoles more than r²SCAN's do, so it probably exaggerates differences between layers. The slab's free faces can set its gap. The melt's height is fixed by an assumed volume for each oxide, which the added thickness mostly repeats.", "note": "This is one small glass. Its step scatters from glass to glass by 0.6 to 1.2 V, depending on the layer, so only the mean of many is a prediction. A state's shares are of its weight inside VASP's PAW spheres, and another division would give other shares.", "zero_of_the_shifts": "The blank only adds HfO₂ to HfO₂, which should shift nothing, yet its vacuum step lies 0.26 ± 0.05 V from that of the stack with no layer, for an unknown cause. So the zero of these shifts is unsure by about that much, and those from the blank were mostly more negative than the measured ones.", "threshold_shift_of_all_cells_V": {"mean": -1.008, "standard_error": 0.083, "cells": 128, "mean_from_the_stack_with_no_layer": -0.743}, "r2SCAN": {"vacuum_step_hafnia_less_silica_eV": -0.277, "slab_gap_eV": 4.233, "highest_filled_state_shares": {"O": 0.91, "Si": 0.0, "Hf": 0.03, "Eu": 0.05, "Sr": 0.01}, "lowest_empty_state_shares": {"O": 0.48, "Si": 0.26, "Hf": 0.16, "Eu": 0.06, "Sr": 0.03}, "threshold_shift_V": -1.419, "largest_force_left_eV_per_angstrom": 0.089, "dopants": {"Eu": {"effective_coordination_number": 4.75, "oxygen_bond_angstrom": 2.271, "share_of_its_oxygens_on_Si": 0.33, "share_of_its_oxygens_on_Hf": 0.56}, "Sr": {"effective_coordination_number": 5.75, "oxygen_bond_angstrom": 2.555, "share_of_its_oxygens_on_Si": 0.37, "share_of_its_oxygens_on_Hf": 0.67}}, "Si_O_Si_bridges": 44, "oxygens_on_one_Si": 8, "O_O_bonds": 0}, "structure_from_the_learned_potentials": {"cell_angstrom": [10.5, 10.5, 29.0], "elements": "O O O O O Si Si O O O O O O O Si O O Si O O O Si Si Si Si O O Si O O O Si O Si O O O O O O O Si O O O Si O Si O O Si Si O O Si O Si O O Si Si O O O Si O Si O O Si O Si O O O O Hf Hf O Hf Hf O O O O O O O O Hf O O Hf Hf O Hf O Hf Hf O O O Hf O Hf Hf O Hf O Hf O O O O Hf O Hf Hf O Hf O Hf O Hf O O O O O O O O O O O O O O O Hf Hf Hf O O Eu O O Eu Sr O Sr Sr Sr O Sr Sr O O O O O", "tags": "00010000110000011110000101110100111110010010011010111110110100111001111021121221221111122221212221111121122211212212122211121112221211222121211211111111111111111", "positions_angstrom": [[8.595, 2.858, 5.296], [7.49, 2.323, 7.606], [4.572, 2.184, 7.89], [4.36, 7.044, 12.494], [8.938, 7.068, 8.547], [7.246, 3.088, 6.197], [4.482, 1.883, 6.301], [7.182, 4.684, 6.479], [7.856, 3.365, 12.104], [4.884, 0.389, 9.605], [0.291, 10.341, 7.96], [3.583, 8.041, 5.844], [9.866, 8.601, 6.254], [5.073, 6.066, 6.408], [10.054, 2.414, 5.898], [0.919, 5.187, 9.776], [9.134, 3.311, 14.32], [5.099, 1.989, 9.402], [3.374, 5.245, 10.132], [5.875, 2.416, 5.617], [7.478, 7.368, 6.446], [3.532, 6.531, 6.448], [8.811, 2.454, 8.528], [3.785, 8.493, 12.187], [6.568, 6.095, 6.982], [9.253, 3.576, 9.643], [0.972, 2.652, 10.824], [3.828, 2.34, 13.206], [2.935, 6.519, 7.968], [5.628, 4.656, 11.351], [10.207, 0.818, 5.56], [3.209, 9.513, 6.431], [3.52, 3.865, 12.546], [1.6, 1.195, 11.35], [10.133, 4.546, 12.049], [4.017, 2.772, 10.3], [8.968, 1.131, 9.43], [2.65, 5.409, 5.634], [6.499, 6.269, 8.603], [6.526, 2.75, 9.872], [4.184, 0.282, 6.056], [2.167, 3.931, 6.175], [2.266, 0.45, 10.043], [8.343, 9.506, 8.073], [10.048, 2.59, 7.508], [7.706, 6.677, 9.585], [5.271, 1.696, 12.674], [9.527, 10.202, 8.97], [7.863, 5.357, 10.484], [0.786, 3.398, 5.472], [4.128, 4.186, 11.068], [0.078, 3.994, 10.547], [9.466, 9.377, 10.361], [3.703, 8.795, 10.571], [8.828, 4.357, 13.107], [2.064, 4.099, 7.81], [3.482, 9.989, 9.524], [2.32, 8.618, 12.848], [1.741, 9.798, 5.836], [7.015, 4.001, 10.87], [8.673, 8.107, 7.278], [3.147, 9.31, 8.034], [0.314, 7.025, 14.357], [4.958, 9.539, 12.843], [8.131, 9.111, 11.29], [3.262, 2.797, 5.77], [2.335, 5.307, 8.88], [7.301, 7.922, 10.547], [7.134, 10.434, 11.578], [6.028, 0.252, 12.819], [8.653, 8.682, 12.723], [0.245, 10.005, 6.37], [4.081, 2.612, 23.638], [5.294, 2.455, 19.976], [9.712, 10.312, 14.988], [1.639, 2.612, 23.698], [6.695, 2.019, 18.412], [2.788, 4.361, 23.272], [9.288, 7.861, 21.684], [8.016, 0.095, 15.922], [0.2, 6.11, 22.174], [9.329, 9.616, 23.634], [5.246, 6.219, 15.361], [2.338, 7.635, 16.591], [10.306, 8.014, 17.594], [4.853, 7.686, 17.946], [0.972, 3.984, 17.597], [9.328, 2.615, 23.636], [6.887, 2.613, 23.691], [2.787, 0.861, 23.272], [6.568, 0.863, 21.873], [10.494, 6.035, 19.955], [8.034, 4.362, 23.265], [1.372, 4.324, 19.496], [1.639, 9.609, 23.697], [0.202, 2.613, 22.168], [9.291, 0.869, 21.68], [2.606, 3.148, 16.307], [9.538, 1.083, 19.474], [2.897, 3.069, 19.655], [7.963, 5.557, 13.639], [10.394, 9.715, 19.982], [2.788, 7.86, 23.274], [2.821, 9.616, 19.255], [9.87, 2.969, 16.399], [5.45, 6.113, 22.164], [6.564, 4.363, 21.874], [8.035, 7.862, 23.266], [5.314, 0.531, 18.127], [3.707, 0.992, 19.275], [4.04, 0.863, 21.686], [7.893, 0.072, 18.511], [6.888, 6.114, 23.689], [4.081, 9.615, 23.643], [9.72, 7.896, 19.417], [4.039, 7.867, 21.687], [3.772, 7.854, 19.616], [8.037, 0.863, 23.263], [1.316, 0.862, 21.882], [0.203, 9.61, 22.167], [2.821, 5.929, 19.381], [4.531, 4.379, 19.384], [2.377, 5.152, 15.541], [5.45, 2.613, 22.165], [0.248, 2.677, 20.076], [9.134, 4.786, 16.79], [8.145, 2.513, 19.605], [1.314, 4.364, 21.886], [1.641, 6.11, 23.704], [4.084, 6.113, 23.64], [10.142, 1.306, 17.594], [6.889, 9.614, 23.692], [7.004, 9.016, 16.395], [5.33, 9.273, 20.062], [9.286, 4.369, 21.681], [4.037, 4.367, 21.684], [9.329, 6.112, 23.645], [5.383, 6.068, 20.095], [1.316, 7.857, 21.885], [6.476, 9.005, 18.37], [5.45, 9.614, 22.168], [3.798, 6.307, 16.612], [7.814, 7.654, 19.055], [6.566, 7.864, 21.875], [0.455, 6.316, 16.328], [2.704, 1.42, 12.522], [6.284, 3.997, 18.184], [0.222, 8.941, 13.481], [2.262, 6.01, 13.3], [0.464, 0.328, 12.054], [6.465, 7.41, 13.72], [9.048, 1.313, 12.909], [6.896, 4.462, 15.758], [2.823, 1.494, 17.553], [8.001, 5.002, 19.583], [1.414, 9.89, 17.156], [0.984, 2.553, 15.368], [3.894, 4.418, 17.456], [3.84, 2.52, 14.785], [7.721, 2.064, 16.516], [6.976, 0.335, 14.144]]}, "structure_after_r2SCAN": {"cell_angstrom": [10.5, 10.5, 29.0], "elements": "O O O O O Si Si O O O O O O O Si O O Si O O O Si Si Si Si O O Si O O O Si O Si O O O O O O O Si O O O Si O Si O O Si Si O O Si O Si O O Si Si O O O Si O Si O O Si O Si O O O O Hf Hf O Hf Hf O O O O O O O O Hf O O Hf Hf O Hf O Hf Hf O O O Hf O Hf Hf O Hf O Hf O O O O Hf O Hf Hf O Hf O Hf O Hf O O O O O O O O O O O O O O O Hf Hf Hf O O Eu O O Eu Sr O Sr Sr Sr O Sr Sr O O O O O", "tags": "00010000110000011110000101110100111110010010011010111110110100111001111021121221221111122221212221111121122211212212122211121112221211222121211211111111111111111", "positions_angstrom": [[8.595, 2.858, 5.296], [7.49, 2.323, 7.606], [4.572, 2.184, 7.89], [4.614, 7.073, 12.395], [8.938, 7.068, 8.547], [7.246, 3.088, 6.197], [4.482, 1.883, 6.301], [7.182, 4.684, 6.479], [7.906, 3.359, 12.094], [4.98, 0.372, 9.542], [0.291, 10.341, 7.96], [3.583, 8.041, 5.844], [9.866, 8.601, 6.254], [5.073, 6.066, 6.408], [10.054, 2.414, 5.898], [0.909, 5.224, 9.731], [9.242, 3.314, 14.266], [5.174, 1.976, 9.378], [3.369, 5.202, 10.132], [5.875, 2.416, 5.617], [7.478, 7.368, 6.446], [3.532, 6.531, 6.448], [8.811, 2.454, 8.528], [3.967, 8.501, 12.148], [6.568, 6.095, 6.982], [9.272, 3.575, 9.632], [1.053, 2.688, 10.758], [3.949, 2.274, 13.123], [2.935, 6.519, 7.968], [5.691, 4.665, 11.26], [10.207, 0.818, 5.56], [3.209, 9.513, 6.431], [3.663, 3.825, 12.538], [1.675, 1.218, 11.259], [10.163, 4.542, 11.995], [4.096, 2.754, 10.281], [8.968, 1.128, 9.42], [2.65, 5.409, 5.634], [6.499, 6.269, 8.603], [6.602, 2.742, 9.843], [4.184, 0.282, 6.056], [2.167, 3.931, 6.175], [2.347, 0.488, 9.952], [8.343, 9.506, 8.073], [10.048, 2.59, 7.508], [7.705, 6.684, 9.581], [5.423, 1.684, 12.644], [9.527, 10.202, 8.97], [7.922, 5.372, 10.472], [0.786, 3.398, 5.472], [4.196, 4.17, 11.037], [0.114, 4.006, 10.508], [9.491, 9.356, 10.352], [3.803, 8.827, 10.547], [8.894, 4.364, 13.068], [2.064, 4.099, 7.81], [3.558, 10.001, 9.494], [2.508, 8.565, 12.834], [1.741, 9.798, 5.836], [7.089, 3.999, 10.845], [8.673, 8.107, 7.278], [3.147, 9.31, 8.034], [0.416, 6.779, 14.084], [5.064, 9.566, 12.861], [8.131, 9.081, 11.262], [3.262, 2.797, 5.77], [2.335, 5.307, 8.88], [7.271, 7.962, 10.46], [7.229, 10.446, 11.569], [6.175, 0.239, 12.851], [8.631, 8.538, 12.659], [0.245, 10.005, 6.37], [4.134, 2.256, 23.353], [5.324, 2.101, 19.713], [9.866, 10.035, 14.888], [1.693, 2.255, 23.414], [6.718, 1.704, 18.16], [2.842, 4.004, 22.988], [9.342, 7.504, 21.399], [8.249, -0.162, 15.944], [0.254, 5.754, 21.889], [9.383, 9.259, 23.35], [5.098, 5.908, 15.15], [2.362, 7.325, 16.359], [10.299, 7.782, 17.346], [4.91, 7.393, 17.679], [0.955, 3.648, 17.411], [9.382, 2.259, 23.352], [6.941, 2.256, 23.407], [2.841, 0.504, 22.987], [6.622, 0.507, 21.589], [10.569, 5.718, 19.682], [8.088, 4.006, 22.981], [1.414, 3.989, 19.284], [1.693, 9.253, 23.412], [0.256, 2.256, 21.884], [9.345, 0.512, 21.396], [2.584, 2.833, 16.148], [9.566, 0.754, 19.237], [2.925, 2.743, 19.427], [8.011, 5.529, 13.653], [10.408, 9.385, 19.72], [2.842, 7.503, 22.99], [2.886, 9.281, 19.013], [9.873, 2.745, 16.27], [5.504, 5.757, 21.879], [6.618, 4.007, 21.59], [8.089, 7.505, 22.982], [5.354, 0.202, 17.87], [3.758, 0.651, 19.029], [4.094, 0.507, 21.402], [7.921, -0.22, 18.151], [6.942, 5.757, 23.405], [4.135, 9.259, 23.359], [9.758, 7.571, 19.172], [4.093, 7.51, 21.402], [3.846, 7.539, 19.368], [8.091, 0.507, 22.979], [1.37, 0.505, 21.598], [0.257, 9.254, 21.883], [2.889, 5.61, 19.041], [4.58, 4.023, 19.154], [2.339, 4.826, 15.449], [5.504, 2.256, 21.88], [0.282, 2.312, 19.79], [9.07, 4.51, 16.775], [8.159, 2.14, 19.377], [1.368, 4.007, 21.602], [1.695, 5.754, 23.42], [4.138, 5.757, 23.356], [10.079, 0.946, 17.312], [6.943, 9.257, 23.407], [7.097, 8.753, 16.128], [5.396, 8.938, 19.791], [9.339, 4.012, 21.397], [4.091, 4.01, 21.4], [9.383, 5.756, 23.361], [5.419, 5.735, 19.817], [1.37, 7.5, 21.601], [6.493, 8.685, 18.076], [5.504, 9.257, 21.884], [3.76, 5.959, 16.513], [7.855, 7.399, 18.794], [6.62, 7.507, 21.59], [0.405, 6.033, 16.086], [2.822, 1.399, 12.396], [6.309, 3.66, 17.963], [0.301, 8.76, 13.263], [2.647, 6.02, 13.382], [0.546, 0.332, 11.941], [6.544, 7.426, 13.905], [9.18, 1.272, 12.945], [6.813, 4.146, 15.534], [2.827, 1.157, 17.354], [8.072, 4.679, 19.264], [1.456, 9.59, 16.864], [0.968, 2.228, 15.21], [3.941, 4.029, 17.245], [3.931, 2.355, 14.708], [7.804, 1.84, 16.321], [7.148, 0.264, 14.144]]}, "run_times": ["melt and quench of 2 cells with the learned potential PET-MAD, 64 runs (161 atoms): 1,931 to 5,747 s each on 4 vCPUs (AMD EPYC, Intel Xeon).", "r²SCAN relaxation in VASP, 128 runs (161 atoms): 1,063 to 5,224 s each on 16 vCPUs (AMD EPYC, Intel Xeon).", "HSE06 single point in VASP, 4 runs (161 atoms): 1,303 to 2,457 s each on 16 vCPUs (AMD EPYC, Intel Xeon)."]}